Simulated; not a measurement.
{"formula": "Ba3ScRhO6", "space_group": "R-3c", "property": "electronic permittivity and Born charges", "method": {"name": "HSE06 perturbation theory, with the ions held, on the structure from r²SCAN", "program": "dft", "known_error": "In our tests of HSE06 on 19 crystals without moments, the electronic permittivity was typically 2% from the measured one, and at worst 35% too low."}, "notes": ["The indices and the reflectance, at normal incidence, hold well below the gap and above the vibrations, and the polarisability is by Clausius and Mossotti's relation. A single permittivity is a mean over directions, and the single index and the reflectance follow from the mean electronic permittivity. The principal indices are listed lowest first, and the birefringence is their spread.", "Tensors have x along a and y in the plane of a and b, and a Born tensor is that of the atom at its site's listed position, with a row for each direction of the field.", "The structure's stability wasn't tested in HSE06.", "The remaining notes are on the crystal's structure and ground state.", "In our tests on compounds of Rh, Ir, Pd, Pt or Au with oxygen or a halogen, the gap in r²SCAN was typically 30 to 50% narrower than HSE06's, which may itself be too wide."], "values": {"electronic_permittivity": 4.45, "refractive_index": 2.11, "principal_refractive_indices": [2.06, 2.06, 2.204], "birefringence": 0.144, "reflectance_below_the_gap": 0.127, "electronic_polarisability_Å3_per_formula_unit": 21.6, "electronic_permittivity_tensor": [[4.24, 0, 0], [0, 4.24, 0], [0, 0, 4.86]], "born_charges_e": [{"site": "Ba", "mean": 2.89, "tensor": [[3.04, 0, 0], [0, 3.18, 0.35], [0, 0.29, 2.44]]}, {"site": "Sc", "mean": 3.42, "tensor": [[2.2, 0, 0], [0, 2.2, 0], [0, 0, 5.87]]}, {"site": "Rh", "mean": 1.64, "tensor": [[1.28, 0.03, 0], [-0.03, 1.28, 0], [0, 0, 2.36]]}, {"site": "O", "mean": -2.29, "tensor": [[-1.84, 0.45, -0.15], [0.35, -2.43, 0.3], [-0.22, 0.42, -2.59]]}]}, "structure": {"cell": {"a": 10.203, "c": 11.256}, "sites": [["Ba", "18e", 0.3681, 0, 0.25], ["Sc", "6a", 0, 0, 0.25], ["Rh", "6b", 0, 0, 0], ["O", "36f", 0.0186, 0.1636, 0.3798]], "relaxed_in": "r²SCAN", "starting_structure": "a guess, made by putting other elements into another crystal's structure, and relaxing or resizing it with learned potentials"}, "ground_state": {"method": "r²SCAN", "program": "dft", "energy_above_hull_meV_per_atom": 0, "magnetic_order": "none"}, "run_times": {"this_property": ["HSE06 single point (22 atoms, 3×3×3 k-mesh): 17 s on 16 vCPUs (AMD EPYC).", "HSE06 DFPT permittivity and Born charges with their ground state (22 atoms, 3×3×3 k-mesh, further k-points of its own for the field's response): 65 s on 32 vCPUs (AMD EPYC).", "Together these used 39 vCPU-minutes."]}}